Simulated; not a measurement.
{"formula": "SrCa8As6", "space_group": "R-3", "property": "spin–orbit splittings at the band edges", "method": {"name": "r²SCAN with spin–orbit coupling", "program": "dft", "known_error": "In our tests on 11 semiconductors with no atom heavier than tellurium, r²SCAN's split-off energies were typically 5% under the measured ones (in Carrier and Wei, arXiv:cond-mat/0403409), while its gaps are usually too narrow, and its spin splittings have had only one test against measurement (Sakano et al., arXiv:1205.3005)."}, "notes": ["The bands, and so the gap, were made self-consistent with spin–orbit coupling, with no atom moved.", "The crystal has an inversion, which with time reversal keeps every level twofold, so no band's spins are split.", "Coordinates of k are in the reciprocal axes of the conventional cell.", "The remaining notes are on the crystal's structure and ground state.", "The gap in r²SCAN+rVV10 is typically 20 to 30% too narrow, by our tests."], "structure": {"cell": {"a": 8.282, "c": 21.805}, "sites": [["Sr", "3a", 0, 0, 0], ["Ca", "6c", 0, 0, 0.333], ["Ca", "18f", 0.0006, 0.335, 0.7816], ["As", "18f", 0.0008, 0.3375, 0.9224]], "relaxed_in": "r²SCAN+rVV10", "starting_structure": "a calculated one from the Alexandria database"}, "values": {"r²SCAN_gap_without_the_coupling_eV": 1.74, "r²SCAN_gap_with_the_coupling_eV": 1.73, "valence_top_at": "Γ", "conduction_bottom_at": "near k = (0, 0, 1)", "valence_spin_splitting_meV": 0, "valence_spin_splitting_coefficient_α_eV_Å": 0, "conduction_spin_splitting_meV": 0, "conduction_spin_splitting_coefficient_α_eV_Å": 0}, "ground_state": {"method": "r²SCAN+rVV10", "program": "dft", "energy_above_hull_meV_per_atom": 20, "magnetic_order": "none"}, "notes_on_the_results": {"notes": ["Without the coupling, neither edge is a threefold level that lies clear of the other bands, so no split-off energy is given."]}, "run_times": {"this_property": ["r²SCAN single point, 2 runs (15 atoms): 11 s (3×3×3 k-mesh) and 18 s (98 k-points) on 4 vCPUs (AMD EPYC).", "r²SCAN single point with band energies, 2 runs (15 atoms, 3×3×3 k-mesh): 10 s (bands at 31 k-points) and 11 s (bands at 44 k-points) on 16 vCPUs (AMD EPYC).", "r²SCAN single point with band energies (15 atoms, 3×3×3 k-mesh, bands at 7 k-points): 15 s on 4 vCPUs (AMD EPYC).", "r²SCAN+SOC single point with band energies (15 atoms, 3×3×3 k-mesh, with a search for the band edges over many further k-points): 16 s on 16 vCPUs (AMD EPYC).", "Together these used 13 vCPU-minutes."]}}